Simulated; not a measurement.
{"material": "amorphous Si₄₄H₃₀C₁₉O₇ at 2.209 g/cm³", "nominal_atomic_percent": {"C": 19.0, "H": 30.0, "O": 7.0, "Si": 44.0}, "how_its_cells_were_made": "Learned potentials (NEPs) cooled 6 melts of about 126 atoms (starting temperature 3100 to 3600 K) at 6.7 to 31 K/ps, at the stated density. Of several coolings of each, the amorphous one of lowest energy was annealed by the learned potential PET-MAD. The amorphous ones were 1 from NEP89 and 5 from the NEP fitted to PBEsol. VASP, in r²SCAN+rVV10 without spin, then relaxed each glass's atoms at 0 K. Springs hindered gas molecules from forming while it was hot, and O from bonding to C or H. The density is an input. So fast a quench leaves far more dangling bonds than a real film has, and the composition may really crystallise or unmix.", "cell": "Number 6 of 6. One cell's values scatter about the glass's.", "atoms_in_the_cell": {"C": 24, "H": 38, "O": 8, "Si": 55}, "structure": {"method": "A learned potential's quench, last relaxed in r²SCAN+rVV10 by our DFT code.", "cubic_cell_side_angstrom": 11.454, "positions_angstrom": {"C": [[8.41, 9.07, 3.76], [9.35, 3.53, 5.92], [3.12, 8.19, 2.03], [11.27, 5.92, 6.72], [11.31, 9.94, 3.1], [10.7, 8.78, 5.81], [8.24, 5.72, 7.95], [9.26, 9.31, 0.75], [5.31, 5.91, 1.95], [0.51, 4.25, 4.24], [2.14, 5.27, 1.6], [8.42, 6.41, 1.93], [0.98, 9.95, 0.31], [1.13, 7.11, 4.09], [3.97, 10.22, 11.41], [7.63, 8.52, 9.54], [6.95, 11.12, 11.01], [11.45, 7.39, 1.4], [4.59, 7.36, 10.76], [9.47, 6.29, 4.88], [9.72, 6.6, 10.71], [11.03, 4.47, 0.95], [6.85, 5.85, 10.74], [6.37, 8.54, 1.07]], "H": [[0.3, 1.01, 2.29], [10.73, 2.32, 10.67], [7.53, 10.9, 5.59], [1.01, 8.19, 7.73], [6.17, 2.16, 0.43], [7.15, 2.07, 9.65], [10.25, 2.17, 3.69], [11.12, 0.1, 9.92], [1.93, 2.56, 9.23], [7.27, 4.03, 1.3], [0.7, 1.27, 0.34], [6.03, 6.31, 6.46], [1.33, 0.49, 4.41], [4.04, 3.43, 2.23], [6.06, 2.96, 2.65], [0.84, 9.7, 9.09], [5.15, 5.38, 4.64], [8.19, 1.13, 6.78], [8.84, 10.95, 9.2], [6.64, 10.78, 8.23], [1.72, 9.59, 5.03], [0.13, 1.99, 5.71], [10.32, 1.72, 7.79], [4.29, 1.49, 2.53], [9.67, 10.66, 7.57], [5.19, 0.21, 7.31], [0.49, 11.06, 6.83], [9.61, 4.36, 3.0], [3.35, 1.39, 0.54], [5.58, 11.08, 1.88], [1.38, 2.71, 2.15], [0.22, 6.48, 8.96], [5.89, 1.4, 4.4], [9.06, 2.54, 0.98], [9.57, 0.48, 0.06], [8.32, 2.9, 8.38], [5.35, 8.81, 7.52], [6.9, 6.89, 4.05]], "O": [[2.45, 11.01, 2.41], [10.0, 11.33, 5.15], [9.9, 8.03, 8.28], [4.35, 4.46, 11.38], [8.0, 8.21, 6.48], [2.18, 0.38, 9.99], [4.8, 1.14, 9.98], [8.98, 3.98, 10.37]], "Si": [[7.7, 3.95, 5.05], [0.85, 4.08, 2.36], [6.67, 5.04, 6.9], [1.16, 5.03, 11.4], [4.72, 7.53, 1.21], [3.94, 8.23, 3.77], [3.93, 4.71, 1.51], [9.68, 10.56, 3.72], [5.0, 5.56, 10.32], [6.44, 7.69, 10.75], [7.48, 10.39, 9.39], [6.97, 5.48, 1.12], [8.06, 8.3, 2.01], [5.71, 10.25, 0.65], [3.92, 11.17, 6.68], [8.66, 5.41, 3.5], [10.79, 2.92, 4.86], [8.04, 0.41, 2.76], [0.79, 0.13, 10.87], [2.13, 4.2, 5.34], [9.54, 5.29, 6.57], [3.61, 8.82, 10.14], [4.02, 4.84, 8.36], [9.11, 8.28, 10.67], [7.08, 10.34, 4.28], [2.64, 9.84, 1.24], [4.74, 10.28, 4.63], [9.07, 8.06, 5.19], [8.46, 5.43, 9.86], [1.25, 8.87, 10.26], [0.99, 11.41, 3.06], [3.58, 0.49, 10.83], [1.98, 4.04, 9.38], [10.13, 6.17, 1.06], [11.17, 7.69, 7.24], [9.03, 2.26, 7.27], [0.55, 8.83, 4.48], [1.34, 5.18, 7.44], [10.61, 10.52, 6.45], [11.34, 5.94, 4.81], [6.3, 1.37, 10.63], [3.63, 2.3, 5.8], [6.96, 2.29, 3.61], [4.33, 1.02, 3.93], [1.59, 6.97, 2.23], [0.16, 6.86, 10.43], [3.11, 6.8, 7.28], [8.31, 7.62, 7.98], [5.29, 3.14, 7.45], [2.73, 6.62, 5.01], [9.96, 3.26, 0.04], [5.51, 6.49, 3.71], [11.09, 9.16, 1.39], [3.89, 9.02, 7.85], [8.5, 11.07, 0.61]]}}, "density": {"method": "It's an input.", "g_per_cm3": 2.21}, "pressure": {"method": "The static pressure at that density, in r²SCAN+rVV10 by our DFT code.", "known_error": "It was within 1.5 GPa of VASP's in 19 films. It depends on the quench, and isn't a prediction of a deposited film's stress.", "gpa": 0.1}, "thermal_conductivity": {"method": "Calculated by the harmonic theory of Allen and Feldman, in r²SCAN+rVV10 without spin, by our plane-wave PAW DFT code. That relaxed the cell's atoms again at its volume, to 0.003 eV/Å, and found its force constants by perturbation theory, at 500 eV and the k-point (¼, ¼, ¼). They were interpolated to 4×4×4 wavevectors, with the long-ranged forces of the Born charges. A mode's diffusivity sums its couplings to the others by the heat flux, and we gave that sum's delta function a Gaussian's standard deviation of 1.6 meV, which is four spacings of the lower half of the modes. The modes have Bose–Einstein statistics, and the structure is frozen at every temperature. Anharmonicity, the long free paths of sound waves, any electrons' heat and a film's interfaces are left out.", "known_error": "It failed its check, and can read far too low. For 17 films of silicon nitride, silicon and carbon at room temperature, it gave a median 0.7 of the measured value, and 0.4 to 1.0 for eight in ten. It told them apart no better than one constant does. Hydrogenated silicon came out at a third of the measured value, and a bulk diamond-like carbon at under a tenth. Three carbon films read 0.8 to 1.5 at room temperature, and 0.4 to 0.9 at 100 K.", "at_300_k_w_per_m_k": 0.607, "along_x_y_and_z_at_300_k_w_per_m_k": [0.731, 0.434, 0.657], "by_temperature_w_per_m_k": {"100 K": 0.29, "150 K": 0.41, "200 K": 0.496, "250 K": 0.559, "300 K": 0.607, "400 K": 0.671, "500 K": 0.71, "600 K": 0.734}}, "dielectric_response": {"method": "Perturbation theory in r²SCAN+rVV10 by our DFT code, on a shifted 2×2×2 mesh, with the ions' part from the harmonic modes at Γ. One soft mode can dominate that part in a cell.", "known_error": "These weren't checked against measurements, and defect levels in a quenched cell's gap can inflate them. In 16 cells the electronic constant was a median 7% above that of a method in VASP, and the static one 11%.", "electronic_dielectric_constant": 6.94, "static_dielectric_constant": 9.67, "mean_born_charges_e": {"C": -2.54, "H": -0.52, "O": -2.23, "Si": 1.79}}, "run_times": ["r²SCAN+rVV10 relaxation, perturbation theory with a field and Allen–Feldman sums in our DFT code (125 atoms): 833 s on 16 vCPUs (AMD EPYC)."]}